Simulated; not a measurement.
{"formula": "Sc2Co3Ge5", "space_group": "C2/c", "property": "Bader charges", "method": {"name": "r²SCAN, with Bader's analysis of the density", "program": "our DFT code", "known_error": "In our tests on over 100 crystals, our DFT code's and VASP's mean charges of an element differed by 0.01 e in the median, and by about 0.3 e at most, in perchlorates, where our DFT code's match a calculation with all the electrons."}, "notes": ["Sites are numbered by element in the order of the structure's list, and are given only where an element's atoms differ by 0.05 e or more.", "A Bader charge is not an oxidation state: in a salt it's usually smaller, and in an alloy it also counts how the atoms share the space.", "Our own script averages the atoms' charges, and gives any maximum of the density on a bond between two like atoms of a non-metal or metalloid to those atoms.", "Electrons between the atoms, as in an electride, count as an atom's unless the density has a maximum there.", "The remaining notes are on the crystal's structure and ground state.", "r²SCAN puts the magnetic metals Cr, Fe and Co too low in energy beside many of their compounds, so one that has been made can seem unstable, most of all where that element is among its competing phases.", "r²SCAN can give a metal moments that are too large, or that the real one lacks, and can choose the wrong order."], "caution": "The crystal's structure or ground state is in some doubt; see the notes after the results.", "structure": {"cell": {"a": 10.637, "b": 11.573, "c": 5.562, "beta": 118.69}, "sites": [["Sc", "8f", 0.2308, 0.1457, 0.2315], ["Co", "4e", 0, 0.5024, 0.25], ["Co", "8f", 0.0923, 0.1427, 0.6222], ["Ge", "4e", 0, 0.0131, 0.25], ["Ge", "4e", 0, 0.2759, 0.25], ["Ge", "4e", 0, 0.7077, 0.25], ["Ge", "8f", 0.1771, 0.4131, 0.1779]], "relaxed_in": "r²SCAN", "starting_structure": "a guess, made by putting other elements into another crystal's structure, and relaxing or resizing it with learned potentials"}, "values": {"mean_charges_e": {"Sc": 1.58, "Co": -0.44, "Ge": -0.37}, "charges_of_unlike_sites_e": {"Co1": -0.19, "Co2": -0.57, "Ge1": -0.19, "Ge2": -0.43, "Ge3": -0.33, "Ge4": -0.45}, "mean_basin_volumes_Å3": {"Sc": 11.4, "Co": 13.6, "Ge": 17.4}}, "ground_state": {"method": "r²SCAN", "program": "our DFT code", "energy_above_hull_meV_per_atom": 14, "magnetic_order": "antiferromagnetic", "kind_of_order_is_decided_in_this_method": false}, "notes_on_the_results": {"notes": ["The remaining notes are on the crystal's structure and ground state.", "The magnetic order is undecided, since the lowest states are too close to rank with confidence."]}, "run_times": {"this_property": ["Our DFT code, r²SCAN single point with Bader charges (40 atoms, 162 k-points, spin-polarised): 39 min on 16 vCPUs (Intel Xeon)."]}}